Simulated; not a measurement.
{"series": "Capture at the levels of La_Ca in fluorite CaF₂", "what_changes": "the charge", "about": "These values are gathered from the members' own records, and the series may have further members that aren't given here. A pair of members is compared in the methods that have both. The methods disagree on it if two put it in opposite orders, each by more than any stated margin, and it's otherwise too close to tell if one is within that margin. Signs are counted likewise. A percentage is null where the mean size is within the margin. Agreement between methods doesn't show that they're right.", "quantities": [{"quantity": "the level above the valence band, in eV", "methods_and_checks": ["DFT, in supercells of 120 to 224 sites, with the screened hybrid HSE06, r²SCAN with 1/ε∞ of exact exchange (DD-r²SCAN), the middle-range hybrid HISS and plain r²SCAN. Each has its own band edges and its own curves, along the line between the two charges' minima. A small v is a vacancy. HSE06's levels passed their lab check, missing 55 measured ones, mostly in Si, Ge and GaN, by 0.13 eV on average (10% of the gap), while HISS's and r²SCAN's failed it. HSE06's differences within a host missed by 0.14 eV, nearly their own mean size, its only three in oxides were about 0.4 eV too shallow, and no gate oxide or silicon nitride was checked."], "members": [{"member": "(+1/0)", "HSE06": 8.61, "DD-r²SCAN": 10.95, "HISS": 9.55, "r²SCAN": 7.37}, {"member": "(-1/-2)", "note": "Its own record has further notes. It's outside the gap in r²SCAN.", "HSE06": 9.34, "DD-r²SCAN": 11.79, "HISS": 10.34, "r²SCAN": 8.21}], "agreement": {"margin": 0.03, "all methods": {"on_each_member's_sign": {"disagree": 0}, "on_each_pair's_order": {"disagree": 0}}, "DD-r²SCAN against HSE06": {"on_each_member's_sign": {"disagree": 0}, "on_each_pair's_order": {"disagree": 0}, "mean_difference": 2.39, "mean_absolute_difference_as_percent_of_the_mean_size": 26.7, "mean_absolute_difference_in_changes_between_members_as_percent_of_their_mean_size": 15.1}, "HISS against HSE06": {"on_each_member's_sign": {"disagree": 0}, "on_each_pair's_order": {"disagree": 0}, "mean_difference": 0.97, "mean_absolute_difference_as_percent_of_the_mean_size": 10.8, "mean_absolute_difference_in_changes_between_members_as_percent_of_their_mean_size": 8.2}, "r²SCAN against HSE06": {"on_each_member's_sign": {"disagree": 0}, "on_each_pair's_order": {"disagree": 0}, "mean_difference": -1.18, "mean_absolute_difference_as_percent_of_the_mean_size": 13.2, "mean_absolute_difference_in_changes_between_members_as_percent_of_their_mean_size": 15.1}}}, {"quantity": "the mean of the two charges' relaxation energies, in eV", "methods_and_checks": ["DFT, in supercells of 120 to 224 sites, with the screened hybrid HSE06, r²SCAN with 1/ε∞ of exact exchange (DD-r²SCAN), the middle-range hybrid HISS and plain r²SCAN. Each has its own band edges and its own curves, along the line between the two charges' minima. A small v is a vacancy. These missed their lab check: 20 in HSE06, mostly in GaN, were too large by 0.17 eV on average (53% of their mean), as an offset and not a factor, though changes within a host were good to 28%."], "members": [{"member": "(+1/0)", "note": "HSE06's, HISS's and r²SCAN's rest on an extended curve.", "HSE06": 1.55, "DD-r²SCAN": 1.64, "HISS": 1.6, "r²SCAN": 1.53}, {"member": "(-1/-2)", "note": "Its own record has further notes.", "HSE06": 1.13, "DD-r²SCAN": 1.11, "HISS": 1.16}]}, {"quantity": "the classical barrier to capturing an electron, in eV, where the level is in the gap and the curves give one under 2.5", "methods_and_checks": ["DFT, in supercells of 120 to 224 sites, with the screened hybrid HSE06, r²SCAN with 1/ε∞ of exact exchange (DD-r²SCAN), the middle-range hybrid HISS and plain r²SCAN. Each has its own band edges and its own curves, along the line between the two charges' minima. A small v is a vacancy. These missed their lab check: half of 16 in HSE06 were 0.12 to 2.3 eV where the measured activation energy is under 0.09, so a high one doesn't show that the real capture is slow."], "members": [{"member": "(+1/0)", "note": "HSE06's, DD-r²SCAN's, HISS's and r²SCAN's rest on an extended curve.", "HSE06": 0.07, "DD-r²SCAN": 0.01, "HISS": 0.04}, {"member": "(-1/-2)", "note": "Its own record has further notes.", "DD-r²SCAN": 0.0}]}]}